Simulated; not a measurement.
{"formula": "Be2Si2AsP3", "space_group": "C2", "property": "point defect", "of": {"defect": "C on As's site"}, "method": {"name": "HSE06 supercell at one k-point, with the atoms held where r²SCAN left them after a search in PBEsol, and corrected for its size", "program": "VASP 6.6.1, with our DFT code for the band gap and the permittivities, and pydefect 0.10.1 for the correction", "known_error": "Only two deep acceptors' levels were checked, which were 0.06 and 0.13 eV deeper than measured."}, "notes": ["Charges from +1 to −1 were calculated, in a supercell of 48 atoms whose images lie 9.7 Å apart. There, at one mean-value k-point, away from Γ, VASP relaxed eight defect structures with PBEsol, and then, with r²SCAN, the best at each charge that the defect held. A relaxation stops, often at its first step in the second functional, once it is predicted to gain under 4 meV more in the first or 8 meV in the second, and that gain is counted. One that runs out of steps may have up to 50 meV left. The size correction (after Kumagai and Oba) uses a static permittivity of 9.9 to 10.3 by axis.", "Only the nearest neighbours are listed, so longer bonds may be left out.", "A shallow level's depth isn't the hybrid's own, since the model takes its mass and permittivity from the study in r²SCAN.", "The remaining notes are on the crystal's structure and ground state.", "The gap in r²SCAN is typically 20 to 30% too narrow, by our tests."], "caution": "Some of these results are doubtful; see the notes after them.", "structure": {"cell": {"a": 11.519, "b": 5.168, "c": 5.174, "beta": 116.53}, "sites": [["Be", "4c", 0.128, 0, 0.8702], ["Si", "4c", 0.1268, 0.4867, 0.3824], ["As", "2a", 0, 0.761, 0], ["P", "2b", 0, 0.2283, 0.5], ["P", "4c", 0.25, 0.2424, 0.2379]], "relaxed_in": "r²SCAN", "starting_structure": "a calculated one from the Open Quantum Materials Database"}, "values": {"host_band_gap_eV": 1.68, "stable_charges": [0, -1], "transition_levels": [{"charges": "0/-1", "above_valence_band_eV": 0.06, "below_conduction_band_eV": 1.62, "kind": "shallow acceptor"}]}, "ground_state": {"method": "r²SCAN", "program": "our DFT code", "energy_above_hull_meV_per_atom": 4, "magnetic_order": "none"}, "notes_on_the_results": {"notes": ["VASP then ran HSE06 on two of the defect's structures and on the perfect cell, with the atoms held. Those are the states that were stable in r²SCAN or might become so, and the hybrid hasn't tested any other charge. The valence-band top is the perfect cell's highest level, moved by r²SCAN's step from its k-point to the true top, and the gap of 1.7 eV is HSE06's by our DFT code.", "As the Fermi level rises through the gap, the defect's charge goes from 0 to −1. (0/−1) is shallow: no deeper state of its hole was found, and a hydrogen-like model with a calculated band mass of 0.45 free-electron masses binds it by roughly 0.061 eV. No positive state was found to be stable in the gap.", "Counting from the valence-band top, the study from r²SCAN's energies, in the same gap, has (0/−1) shallow, about 0.061 eV from the valence-band top by a hydrogen-like model.", "At a charge of −1, it has 2 Be at 1.87 Å and 2 Si at 1.88 Å, where As had 2 Be at 2.24 Å and 2 Si at 2.34 Å.", "In HSE06 some of the charge is in a band at a charge of 0, so that state is left out.", "These further numbers aren't settled. A state at a charge of 0 isn't counted, since some of the charge is in a band. If it is counted, then by HSE06's own states, at 0 and −1, (0/−1) lies 0.29 eV above the valence-band top. The energy of so spread a hole depends on the cell. At its one k-point, the perfect crystal's highest filled level lies 0.16 eV below the valence-band top, and the hole gains up to 0.16 eV by exchange with itself."]}, "run_times": {"this_property": ["Our DFT code, r²SCAN single point (8 atoms, 75 k-points): 9 s on 4 vCPUs (AMD EPYC).", "Our DFT code, HSE06 single point with band energies (8 atoms, 128 k-points, bands at 1 k-point): 62 s on 16 vCPUs (AMD EPYC).", "Our DFT code, r²SCAN single point with band energies (8 atoms, 128 k-points, bands at 4 k-points): 11 s on 4 vCPUs (AMD EPYC).", "Our DFT code, r²SCAN DFPT Γ-point phonons, permittivity and Born charges with their ground state (8 atoms, 144 k-points, 9×9×9 k-mesh for the density and further k-points of its own for the field's response): 47 s on 16 vCPUs (AMD EPYC).", "pydefect, finite-size charge corrections, 8 runs: 2 to 3 s each on 4 vCPUs (AMD EPYC), summing to 22 s.", "Its runs, timed or not, include those on the perfect crystal, and the semilocal search for the defect's structures."]}}